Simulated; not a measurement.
{"material": "amorphous Al₆₅Hf₃₅ oxide", "family": "amorphous high-κ oxides", "design": {"base": "Hf", "second": "Al", "second_percent": 65, "third": null, "third_percent": 0, "fourth": null, "fourth_percent": 0, "nitrogen": 0}, "nominal_atomic_percent": {"Al": 24.3, "Hf": 13.08, "O": 62.62}, "method": "One cell of this glass, which learned potentials quenched from the melt and DFT then relaxed. One cell's values scatter about the glass's. Springs kept the hot anions from pairing. So fast a quench leaves more disorder than a real glass has, and the composition may really crystallise or unmix. VASP then calculated the cells in r²SCAN+rVV10 at one k-point, without spin. A cell counts as relaxed if no force is over 0.15 eV/Å. A learned potential proposes how the ions follow a strain or a field, and directions in which it slides are pinned. That can leave one cell's modulus a fifth too high. The moduli are Voigt's averages, an upper bound. Neighbours are counted within 1.32 times the cation's usual distance to its three nearest anions, and their means are over the cations. The mean bond length averages each kind of bond's median. The formation energy is from the elements' crystals and molecules, whose runs had their own cutoff and k-meshes, with no correction. The electrons' responses are plain r²SCAN's. The spectrum is of independent electrons on a finer mesh, with the empty bands raised by HSE06's shift. Tauc's line is fitted where α is 30,000 to 200,000 per cm, and no gap is given where it ends well below the cells' lowest transitions. The index is at 633 nm, from ε∞ in a finite field, with that spectrum's dispersion.", "check_against_measurements": {"summary": "Against measurements on dense films and bulk glasses of oxides and oxynitrides, this method's mean error, and its root-mean-square error in a change, were: density 1% low and 5% (45 cases); Young's modulus 18% low and 21% (29 cases); index 1% high and 3% (34 cases); dielectric constant κ 3% low and 37% (76 cases); Tauc gap 13% low and 23% (31 cases, and 1 with no value). Over amorphous materials of all sorts, they were 1% high and 2% for 50 bond lengths, and 1% high and 13% for 53 coordination numbers. No formation energy or thermal conductivity was compared.", "properties": {"density": {"bar": "met", "least_change_taken_as_resolved": "12%"}, "Young's modulus": {"bar": "missed, with an error in a change of 21% (23% among films), against a bar of 11% and 64% for predicting no change", "least_change_taken_as_resolved": "26%"}, "refractive index": {"bar": "missed, with an error in a change of 4.1% among films, against a bar of 3.5% and 19% for predicting no change", "least_change_taken_as_resolved": "7%"}, "dielectric constant κ": {"bar": "missed, with an error in a change of 37% (45% among films), against a bar of 15% and 90% for predicting no change", "least_change_taken_as_resolved": "57%"}, "Tauc gap": {"bar": "missed, with an error in a change of 23%, against a bar of 9% and 39% for predicting no change", "least_change_taken_as_resolved": "26%"}, "mean bond length": {"bar": "missed, with an error in a change of 2.7% among films, against a bar of 2% and 22% for predicting no change", "least_change_taken_as_resolved": "4%"}, "mean coordination number": {"bar": "missed, with an error in a change of 13% (15% among films), against a bar of 10% and 69% for predicting no change", "least_change_taken_as_resolved": "17%"}}}, "atoms_in_the_cell": {"Al": 24, "Hf": 13, "O": 62}, "density_g_per_cm3": 5.826, "youngs_modulus_gpa": 128.709, "mean_coordination": 5.351, "mean_bond_length_angstrom": 1.951, "formation_energy_ev_per_atom": -3.382, "bulk_modulus_gpa": 118.491, "shear_modulus_gpa": 48.792, "failures": [], "structure_from_the_learned_potential": {"cubic_cell_side_angstrom": 10.423, "positions_angstrom": {"Al": [[4.837, 0.125, 6.38], [2.707, 8.016, 3.71], [4.192, 8.181, 8.037], [7.57, 6.41, 3.235], [6.213, 1.546, 4.206], [5.475, 1.481, 1.117], [9.052, 9.37, 1.454], [2.001, 3.24, 4.311], [3.322, 10.39, 10.118], [8.43, 1.427, 2.135], [6.098, 1.453, 8.816], [7.613, 9.319, 5.245], [8.11, 2.95, 10.009], [1.53, 6.391, 8.46], [5.302, 7.164, 4.646], [2.634, 2.595, 1.714], [7.297, 8.794, 7.818], [5.586, 3.072, 6.209], [8.669, 4.567, 1.579], [3.468, 0.387, 3.448], [3.008, 5.672, 2.775], [5.745, 6.001, 7.816], [0.81, 4.782, 0.092], [9.987, 8.66, 9.309]], "Hf": [[5.766, 4.124, 2.689], [9.071, 3.397, 4.804], [8.923, 4.493, 7.917], [8.819, 1.252, 7.456], [3.283, 5.488, 6.245], [3.949, 6.772, 0.222], [0.646, 1.317, 10.187], [10.1, 6.98, 5.625], [7.147, 6.68, 10.225], [0.209, 0.091, 4.469], [6.185, 9.084, 2.444], [1.466, 9.896, 7.278], [0.111, 7.286, 2.371]], "O": [[9.607, 2.92, 6.713], [7.463, 2.847, 8.212], [9.834, 0.554, 1.092], [1.218, 0.933, 6.015], [6.235, 9.487, 6.4], [5.248, 3.204, 4.402], [5.369, 5.748, 9.651], [5.642, 7.82, 0.913], [6.974, 10.384, 3.96], [1.386, 3.149, 0.445], [8.318, 8.177, 9.25], [4.961, 6.97, 6.367], [4.399, 2.829, 1.583], [3.524, 8.647, 9.724], [1.367, 6.092, 6.631], [3.537, 9.49, 7.028], [5.084, 4.537, 7.029], [1.142, 7.156, 4.097], [6.036, 5.725, 3.958], [4.479, 8.443, 3.689], [8.385, 8.11, 6.423], [10.238, 5.44, 1.435], [2.114, 5.909, 10.206], [0.212, 5.161, 8.856], [8.935, 0.122, 5.779], [0.505, 8.885, 5.816], [9.231, 6.623, 3.806], [7.45, 5.878, 8.12], [8.829, 2.877, 1.223], [2.16, 9.678, 3.777], [0.418, 3.853, 4.402], [3.342, 6.592, 8.148], [3.467, 6.319, 4.385], [2.364, 4.116, 2.766], [7.107, 5.531, 1.599], [10.376, 8.454, 0.583], [7.525, 10.336, 1.467], [6.929, 7.943, 4.098], [4.594, 0.751, 4.779], [8.34, 4.743, 10.101], [2.418, 0.883, 0.946], [5.127, 1.647, 7.28], [9.04, 5.265, 6.075], [2.337, 1.771, 3.372], [2.915, 3.689, 5.698], [2.424, 7.215, 2.054], [4.88, 0.691, 9.941], [6.675, 2.118, 2.537], [6.59, 2.232, 10.381], [9.385, 1.604, 3.653], [10.118, 10.323, 8.546], [8.069, 4.356, 3.317], [2.101, 0.516, 8.945], [9.65, 2.405, 9.204], [7.159, 2.311, 5.594], [4.411, 5.498, 1.789], [9.863, 9.175, 3.08], [5.888, 7.887, 8.497], [0.879, 8.025, 8.378], [8.128, 7.753, 1.687], [7.32, 0.184, 8.379], [4.751, 0.149, 2.16]]}}, "structure_relaxed_by_dft": {"cubic_cell_side_angstrom": 10.412, "positions_angstrom": {"Al": [[4.835, 0.121, 6.373], [2.699, 8.009, 3.706], [4.192, 8.161, 8.017], [7.555, 6.353, 3.28], [6.214, 1.539, 4.193], [5.48, 1.468, 1.11], [9.034, 9.364, 1.437], [2.005, 3.224, 4.315], [3.317, 10.38, 10.102], [8.42, 1.429, 2.128], [6.097, 1.467, 8.806], [7.607, 9.301, 5.239], [8.11, 2.953, 10.002], [1.531, 6.38, 8.452], [5.284, 7.155, 4.649], [2.627, 2.593, 1.711], [7.288, 8.781, 7.814], [5.559, 3.066, 6.187], [8.655, 4.577, 1.574], [3.471, 0.376, 3.442], [2.992, 5.667, 2.774], [5.748, 5.985, 7.82], [0.8, 4.777, 0.094], [9.987, 8.658, 9.292]], "Hf": [[5.742, 4.117, 2.67], [9.055, 3.401, 4.808], [8.916, 4.486, 7.91], [8.811, 1.248, 7.451], [3.288, 5.476, 6.244], [3.945, 6.758, 0.212], [0.651, 1.318, 10.174], [10.097, 6.97, 5.621], [7.137, 6.69, 10.225], [0.198, 0.088, 4.461], [6.182, 9.061, 2.446], [1.468, 9.892, 7.262], [0.107, 7.29, 2.364]], "O": [[9.595, 2.912, 6.702], [7.457, 2.845, 8.206], [9.808, 0.557, 1.078], [1.205, 0.945, 6.006], [6.231, 9.472, 6.397], [5.233, 3.193, 4.384], [5.374, 5.726, 9.643], [5.626, 7.803, 0.922], [6.974, 10.364, 3.953], [1.381, 3.146, 0.446], [8.316, 8.178, 9.245], [4.95, 6.971, 6.377], [4.394, 2.814, 1.567], [3.523, 8.641, 9.71], [1.371, 6.082, 6.627], [3.535, 9.476, 7.017], [5.093, 4.534, 7.017], [1.139, 7.146, 4.09], [5.998, 5.706, 3.967], [4.473, 8.436, 3.687], [8.384, 8.1, 6.421], [10.224, 5.444, 1.435], [2.106, 5.898, 10.193], [0.207, 5.166, 8.844], [8.92, 0.118, 5.771], [0.509, 8.876, 5.801], [9.218, 6.638, 3.806], [7.454, 5.881, 8.111], [8.824, 2.887, 1.23], [2.154, 9.668, 3.776], [0.424, 3.843, 4.407], [3.344, 6.575, 8.156], [3.456, 6.311, 4.387], [2.362, 4.104, 2.768], [7.084, 5.528, 1.6], [10.383, 8.459, 0.576], [7.502, 10.331, 1.46], [6.915, 7.916, 4.1], [4.599, 0.74, 4.769], [8.331, 4.75, 10.094], [2.405, 0.879, 0.944], [5.123, 1.645, 7.269], [9.019, 5.257, 6.058], [2.349, 1.764, 3.369], [2.926, 3.672, 5.702], [2.424, 7.214, 2.047], [4.874, 0.697, 9.92], [6.672, 2.116, 2.533], [6.596, 2.228, 10.374], [9.374, 1.608, 3.648], [10.113, 10.315, 8.53], [8.058, 4.382, 3.321], [2.102, 0.522, 8.928], [9.647, 2.417, 9.19], [7.152, 2.318, 5.581], [4.395, 5.485, 1.784], [9.834, 9.175, 3.07], [5.886, 7.876, 8.505], [0.883, 8.018, 8.358], [8.126, 7.75, 1.664], [7.312, 0.183, 8.371], [4.751, 0.145, 2.155]]}}, "run_times": ["melt and quench on the learned potential PET-MAD-S 1.6, 6 runs (99 atoms): 6,459 to 6,876 s each on 4 vCPUs (AMD EPYC).", "r²SCAN+rVV10 relaxation in VASP, 6 runs (99 atoms): 202 to 462 s each on 16 vCPUs (AMD EPYC, Intel Xeon).", "r²SCAN response to a field in VASP, 4 runs (99 atoms): 540 to 1,547 s each on 16 vCPUs (AMD EPYC, Intel Xeon).", "r²SCAN+rVV10 force constants in VASP, 4 runs (99 atoms): 486 to 800 s each on 16 vCPUs (AMD EPYC, Intel Xeon).", "r²SCAN+rVV10 elastic constants in VASP, 6 runs (99 atoms): 595 to 1,334 s each on 16 vCPUs (AMD EPYC, Intel Xeon).", "HSE06 levels in VASP, 4 runs (99 atoms): 114 to 201 s each on 16 vCPUs (AMD EPYC).", "r²SCAN optical spectrum in VASP, 4 runs (99 atoms): 350 to 662 s each on 16 vCPUs (AMD EPYC, Intel Xeon)."]}